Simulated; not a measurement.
{"formula": "ZrHSeBr", "space_group": "R3m", "property": "effective masses", "method": {"name": "r²SCAN+rVV10 without spin–orbit coupling or phonons, as the bare bands' conductivity masses, averaged over each edge's carriers at 300 K", "program": "The DFT code and BoltzTraP2 26.3.1", "known_error": "In our tests against HSE06 with spin–orbit coupling, r²SCAN's mean masses were 8% off for the electrons of 12 semiconductors and 13% off for the holes of nine, which were mostly too light."}, "notes": ["A carrier's mass is the harmonic mean over directions.", "The distance to the next band is the least at one k-point, among the states within 0.1 eV of the edge.", "Coordinates of k are in the reciprocal axes of the conventional cell.", "The remaining notes are on the crystal's structure and ground state.", "The gap in r²SCAN+rVV10 is typically 20 to 30% too narrow, by our tests."], "structure": {"cell": {"a": 3.594, "c": 20.467}, "sites": [["Zr", "3a", 0, 0, 0], ["H", "3a", 0, 0, 0.3373], ["Se", "3a", 0, 0, 0.5824], ["Br", "3a", 0, 0, 0.7605]], "relaxed_in": "r²SCAN+rVV10", "starting_structure": "a calculated one from the Alexandria database"}, "values": {"electron_mass_mₑ": 0.98, "electron_masses_by_direction_mₑ": {"in the ab plane": 1.5, "along c": 0.57}, "electron_density_of_states_mass_mₑ": 4.6, "effective_density_of_conduction_states_at_300_K_per_cm3": 2.5e+20, "conduction_bottom_at": "near k = (0.2, 0, 0.1)", "distance_to_the_next_conduction_band_eV": 0.32, "hole_mass_mₑ": 0.79, "hole_masses_by_direction_mₑ": {"in the ab plane": 0.59, "along c": 2.5}, "hole_density_of_states_mass_mₑ": 3.6, "effective_density_of_valence_states_at_300_K_per_cm3": 1.7e+20, "valence_top_at": "near k = (0.09, 0.02, 1.33)", "distance_to_the_next_valence_band_eV": 0.81}, "ground_state": {"method": "r²SCAN+rVV10", "program": "dft", "energy_above_hull_meV_per_atom": 0, "magnetic_order": "none"}, "run_times": {"this_property": ["r²SCAN+rVV10 single point with band energies, 7 runs (4 atoms, 196 k-points): from 7 s (bands at 2 k-points) to 10 s (bands at 320 k-points) on 4 vCPUs, summing to 62 s.", "BoltzTraP2, band interpolation and Boltzmann transport (4 atoms, 4 bands, 656 irreducible k-points): 58 s on 4 vCPUs (AMD EPYC).", "Together these used 8.0 vCPU-minutes."]}}